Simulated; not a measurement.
{"formula": "Ca10Ge6F", "space_group": "I-42m", "property": "electric field gradients and quadrupole couplings", "method": {"name": "r²SCAN", "program": "dft", "known_error": "In our tests on 74 crystals, none a known magnet or with a U, 83 quadrupole couplings lay typically 10% from the measured ones, but small ones can be far off, and in four salts with nearly degenerate d orbitals Fe's Mössbauer splittings were mostly 1.6 to 3 times too large."}, "notes": ["The gradients are for atoms at rest. Vzz is the tensor's principal value of largest size. A coupling is the size of eQVzz/h, for the isotope's tabulated quadrupole moment Q (Stone, IAEA, INDC(NDS)-0833, 2021). A site's number counts its element's sites in the structure's order.", "The gradients are those of the magnetic state, whose order, uneven filling of the orbitals or slight distortion can give a site a gradient or an asymmetry that the structure's symmetry forbids. Where it makes a site's atoms differ, the largest is given. An NQR line leaves out the hyperfine field of that order, which would split it."], "caution": "Some of these results are doubtful; see the notes after them.", "structure": {"cell": {"a": 7.721, "c": 14.531}, "sites": [["Ca", "4d", 0, 0.5, 0.25], ["Ca", "8i", 0.1665, 0.1665, 0.1017], ["Ca", "8i", 0.1791, 0.1791, 0.3896], ["Ge", "4c", 0, 0.5, 0], ["Ge", "8i", 0.1172, 0.1172, 0.7466], ["F", "2a", 0, 0, 0]], "relaxed_in": "r²SCAN", "starting_structure": "a calculated one from the Materials Project"}, "values": {"sites": {"Ca1": {"Vzz_1e21_V_per_m2": 3.66, "asymmetry": 0.0, "Vzz_axis": "along c", "isotope": "43Ca", "quadrupole_coupling_size_MHz": 3.61, "highest_NQR_line_MHz": 0.774}, "Ca2": {"Vzz_1e21_V_per_m2": 0.69, "asymmetry": 0.25, "Vzz_axis": "at 75° to its shortest bond (to F)", "isotope": "43Ca", "quadrupole_coupling_size_MHz": 0.683, "highest_NQR_line_MHz": 0.145}, "Ca3": {"Vzz_1e21_V_per_m2": 2.31, "asymmetry": 0.2, "Vzz_axis": "towards a neighbouring Ge", "isotope": "43Ca", "quadrupole_coupling_size_MHz": 2.28, "highest_NQR_line_MHz": 0.486}, "Ge1": {"Vzz_1e21_V_per_m2": -5.69, "asymmetry": 0.28, "isotope": "73Ge", "quadrupole_coupling_size_MHz": 27.0, "highest_NQR_line_MHz": 4.47}, "Ge2": {"Vzz_1e21_V_per_m2": 10.5, "asymmetry": 0.48, "isotope": "73Ge", "quadrupole_coupling_size_MHz": 49.9, "highest_NQR_line_MHz": 8.15}, "F": {"Vzz_1e21_V_per_m2": 0.86, "asymmetry": 0.0}}}, "ground_state": {"method": "r²SCAN", "program": "dft", "energy_above_hull_meV_per_atom": 3, "magnetic_order": "ferromagnetic", "kind_of_order_is_decided_in_this_method": false}, "notes_on_the_results": {"notes": ["At Ge1, Ge2 and F, a coarser mesh of k-points may change the gradient by up to a quarter, or by 0.04 × 10²¹ V/m² where it is small.", "The remaining notes are on the crystal's structure and ground state.", "The magnetic order is undecided, since no order with opposed spins was tried. DFT often gives a metal weak moments that the real one lacks, so this one's may not be real."]}, "run_times": {"this_property": ["r²SCAN single point with electric field gradients, 2 runs (17 atoms, spin-polarised): 71 s (200 k-points) and 2.0 min (432 k-points) on 16 vCPUs (AMD EPYC)."]}}